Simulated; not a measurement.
{"formula": "Sc2MgZrO", "space_group": "P4/mmm", "property": "relaxed structure and formation energy", "method": {"name": "r²SCAN", "program": "dft", "known_error": "On compounds other than oxides and halides in our tests, it missed measured formation enthalpies by 0.06 eV per atom and volumes by 1.6% on average. Its competing phases and elements may have used any of our builds. Put on one zero, their energies agreed within 0.13 meV per atom in nine of ten, but about one magnetic run in fifty ended in another state."}, "notes": ["A learned potential took the relaxation's first steps, and DFT finished it. No distortion of lower symmetry was looked for, except any that an order of spins or orbitals brings, so the crystal may be unstable against one.", "The hull is built from a list of measured and predicted phases of these elements, in the same method. Most of those were relaxed by a learned potential and then loosely by DFT, which in a few left the potential's cell as it was.", "In our tests the cohesive energies of 22 transition metals missed by 0.4 eV per atom on average, and a compound carries its elements' errors in proportion.", "The states at the Fermi level are averaged over about 0.1 eV.", "The formation energy is relative to hcp Sc (ferromagnetic in r²SCAN, unlike the real metal; the moments lower that metal by about 40 meV per Sc atom), hcp Mg, ω-Zr (lower in r²SCAN than its usual form) and O₂ molecules.", "Our list of phases has no other structure of this formula, so none was compared."], "values": {"formation_energy_eV_per_atom": -1.254, "energy_above_hull_meV_per_atom": 64, "cohesive_energy_eV_per_atom": 4.91, "band_gap_eV": 0.0, "states_at_fermi_level_per_eV_per_atom": 0.64, "unenhanced_sommerfeld_coefficient_mJ_per_K2_per_mol_of_atoms": 1.52, "density_g_per_cm3": 4.1, "volume_Å3_per_atom": 17.94, "magnetic_order": "none", "dimensions_of_bonding": 3, "is_polar": false, "nearest_neighbours_Å": {"Sc–O": 2.22, "Zr–O": 2.28, "Mg–Zr": 3.14}, "neighbours": {"Sc": "2 O at 2.22 Å (180° apart), 4 Sc at 3.14 Å, 4 Mg at 3.18 Å and 4 Zr at 3.18 Å", "Mg": "4 Zr at 3.14 Å and 8 Sc at 3.18 Å [cuboctahedron]", "Zr": "2 O at 2.28 Å (180° apart), 4 Mg at 3.14 Å and 8 Sc at 3.18 Å", "O": "4 Sc at 2.22 Å and 2 Zr at 2.28 Å [OSc₄Zr₂ octahedron]"}, "lowest_mixture_of_other_formulas": [{"formula": "Sc3MgO", "space_group": "Pm-3m", "share_of_atoms": 0.407, "formation_energy_eV_per_atom": -1.324, "structure_is_from": "OQMD"}, {"formula": "ScMg2Zr", "space_group": "P4mm", "share_of_atoms": 0.237, "formation_energy_eV_per_atom": -0.057, "structure_is_from": "Alexandria"}, {"formula": "Sc2O3", "space_group": "Ia-3", "share_of_atoms": 0.198, "formation_energy_eV_per_atom": -3.857, "structure_is_from": "the Materials Project"}, {"formula": "ScZr8", "space_group": "P6/mmm", "share_of_atoms": 0.158, "formation_energy_eV_per_atom": -0.02, "structure_is_by_analogy": true}], "energy_above_that_mixture_meV_per_atom": 64}, "structure": {"cell": {"a": 4.436, "c": 4.558}, "sites": [["Sc", "2e", 0, 0.5, 0.5], ["Mg", "1a", 0, 0, 0], ["Zr", "1c", 0.5, 0.5, 0], ["O", "1d", 0.5, 0.5, 0.5]], "relaxed_in": "r²SCAN", "before_relaxation": {"source": "a calculated one from the Alexandria database", "space_group": "P4/mmm", "cell": {"a": 4.456, "c": 4.58}, "sites": [["Sc", "2e", 0, 0.5, 0.5], ["Mg", "1a", 0, 0, 0], ["Zr", "1c", 0.5, 0.5, 0], ["O", "1d", 0.5, 0.5, 0.5]]}}, "notes_on_the_results": {"notes": ["No lower state came from starting with parallel or opposed spins."]}, "run_times": {"relaxation_and_ground_state": ["The learned potential PET-MAD, first guess at the structure, which DFT may not use (5 atoms): 15 s on 4 vCPUs (Intel Xeon).", "r²SCAN single point, 14 runs: from 6 s (5 atoms, 360 k-points, light settings) to 63 s (10 atoms, 192 k-points, spin-polarised, light settings) on 4 vCPUs (Intel Xeon), summing to 3.7 min.", "r²SCAN relaxation (5 atoms, 400 k-points, 4 steps): 12 s on 4 vCPUs (Intel Xeon).", "r²SCAN single point with band energies (5 atoms, 490 k-points, bands at 224 k-points): 11 s on 4 vCPUs (Intel Xeon).", "Together these used 17 vCPU-minutes."]}}